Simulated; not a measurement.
{"formula": "C8H14ClN3O4", "space_group": "P-1", "property": "Bader charges", "method": {"name": "r²SCAN+rVV10, with Bader's analysis of the density", "program": "our DFT code", "known_error": "In our tests on over 100 crystals, our DFT code's and VASP's mean charges of an element differed by 0.01 e in the median, and by about 0.3 e at most, in perchlorates, where our DFT code's match a calculation with all the electrons."}, "notes": ["Sites are numbered by element in the order of the structure's list, and are given only where an element's atoms differ by 0.05 e or more.", "A Bader charge is not an oxidation state: in a salt it's usually smaller, and in an alloy it also counts how the atoms share the space.", "Our own script averages the atoms' charges, and gives any maximum of the density on a bond between two like atoms of a non-metal or metalloid to those atoms.", "The remaining notes are on the crystal's structure and ground state.", "In a crystal of molecules, the gap in r²SCAN+rVV10 was typically 35 to 45% narrower than by G₀W₀ in our tests."], "values": {"mean_charges_e": {"C": 0.74, "H": 0.17, "O": -1.09, "N": -1.07, "Cl": -0.75}, "charges_of_unlike_sites_e": {"C1": -0.01, "C2": -0.02, "C3": 0.3, "C4": 1.55, "C5": 1.55, "C6": 0.31, "C7": 0.29, "C8": 1.95, "H1": 0.08, "H2": 0.52, "H3": 0.03, "H4": 0.51, "H5": 0.06, "H6": 0.04, "H7": 0.04, "H8": 0.07, "H9": 0.62, "H10": 0.09, "H11": 0.1, "H12": 0.07, "H13": 0.08, "H14": 0.11, "O1": -1.23, "O2": -0.73, "O3": -1.2, "O4": -1.21, "N1": -0.62, "N2": -1.3, "N3": -1.29}, "mean_basin_volumes_Å3": {"C": 7.1, "H": 5.3, "O": 16.6, "N": 10.4, "Cl": 36.2}}, "structure": {"cell": {"a": 7.417, "b": 7.646, "c": 11.459, "alpha": 82.11, "beta": 78.52, "gamma": 58.69}, "sites": [["C", "2i", 0.0069, 0.0161, 0.2502], ["C", "2i", 0.0115, 0.1149, 0.6412], ["C", "2i", 0.2042, 0.8328, 0.7994], ["C", "2i", 0.2735, 0.9489, 0.8583], ["C", "2i", 0.3701, 0.6959, 0.7015], ["C", "2i", 0.3309, 0.3592, 0.4561], ["C", "2i", 0.4544, 0.1404, 0.8374], ["C", "2i", 0.4664, 0.092, 0.3177], ["H", "2i", 0.0669, 0.1098, 0.2717], ["H", "2i", 0.0434, 0.7972, 0.9605], ["H", "2i", 0.0551, 0.2219, 0.6621], ["H", "2i", 0.0875, 0.6313, 0.8599], ["H", "2i", 0.1186, 0.9188, 0.1772], ["H", "2i", 0.1452, 0.7947, 0.3874], ["H", "2i", 0.124, 0.0244, 0.5663], ["H", "2i", 0.1713, 0.4252, 0.4339], ["H", "2i", 0.2897, 0.5115, 0.0172], ["H", "2i", 0.3069, 0.2509, 0.8888], ["H", "2i", 0.3601, 0.4774, 0.4732], ["H", "2i", 0.3514, 0.2559, 0.534], ["H", "2i", 0.4233, 0.9457, 0.1052], ["H", "2i", 0.5056, 0.2177, 0.7638], ["O", "2i", 0.1982, 0.0032, 0.9607], ["O", "2i", 0.3437, 0.5573, 0.9379], ["O", "2i", 0.3629, 0.5534, 0.6721], ["O", "2i", 0.3438, 0.0421, 0.3759], ["N", "2i", 0.1552, 0.7034, 0.8929], ["N", "2i", 0.4108, 0.0007, 0.789], ["N", "2i", 0.5135, 0.7537, 0.6456], ["Cl", "2i", 0.1198, 0.4674, 0.1589]], "relaxed_in": "r²SCAN+rVV10", "starting_structure": "a measured one from the Crystallography Open Database"}, "ground_state": {"method": "r²SCAN+rVV10", "program": "our DFT code", "energy_above_hull_meV_per_atom": 235, "magnetic_order": "none"}, "notes_on_the_results": {"notes": ["The basins leave out 3% of the cell, where the density is under 0.001 electrons per bohr³."]}, "run_times": {"this_property": ["Our DFT code, r²SCAN+rVV10 single point with Bader charges (60 atoms, 75 k-points): 37 s on 16 vCPUs (AMD EPYC)."]}}